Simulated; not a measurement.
{"formula": "C14H24CuN2O10S4", "space_group": "P-1", "property": "refractive index and optical absorption", "method": {"name": "r²SCAN+rVV10 by independent particles, moved to HSE06's gap, without excitons, local fields, phonons or spin–orbit coupling", "program": "dft", "known_error": "We have no test on magnets, and in our tests on 54 other crystals with direct gaps over 1.2 eV, it missed the refractive index measured below the gap by 3% on average."}, "notes": ["The onsets share the error of HSE06's gap. In our tests on nine magnetic oxides of copper, HSE06's gap was always wider than the measured one, by 1.4 eV on average.", "Coordinates of k are in the reciprocal axes of the conventional cell.", "The remaining notes are on the crystal's structure and ground state.", "r²SCAN binds monovalent Cu in oxides too weakly against divalent Cu and the metal, by about 0.1 eV for each Cu atom in our test against measurement. So it makes Cu₂O unstable against CuO and Cu, though the real one is stable.", "Without a U, the gap in r²SCAN+rVV10 of a compound with moments on an open d shell can be several times too narrow.", "r²SCAN+rVV10 can choose the wrong magnetic order, or give one to a crystal that really has none."], "caution": "Some of these results are doubtful; see the notes after them.", "structure": {"cell": {"a": 7.305, "b": 7.693, "c": 10.25, "alpha": 70.98, "beta": 83.41, "gamma": 77.27}, "sites": [["N", "2i", 0.0942, 0.1808, 0.0647], ["H", "2i", 0.0586, 0.5072, 0.7635], ["H", "2i", 0.0636, 0.8807, 0.3603], ["H", "2i", 0.0865, 0.2247, 0.5013], ["H", "2i", 0.1689, 0.7197, 0.8599], ["H", "2i", 0.1477, -0.0242, 0.5918], ["H", "2i", 0.2697, 0.6274, 0.5124], ["H", "2i", 0.365, 0.0969, -0.003], ["H", "2i", 0.3518, 0.6031, 0.6513], ["H", "2i", 0.4464, 0.2252, 0.5467], ["H", "2i", 0.4643, -0.0206, 0.6406], ["H", "2i", 0.5001, 0.3043, 0.0857], ["H", "2i", 0.53, 0.1358, 0.7171], ["Cu", "1a", 0, 0, 0], ["C", "2i", 0.0225, 0.7094, 0.8702], ["C", "2i", 0.04, 0.4092, 0.183], ["C", "2i", 0.0815, 0.1141, 0.6], ["C", "2i", 0.23, 0.4159, 0.1672], ["C", "2i", 0.2772, 0.1875, 0.0504], ["C", "2i", 0.3514, 0.3035, 0.1], ["C", "2i", 0.4356, 0.1214, 0.6479], ["O", "2i", 0.2054, 0.006, 0.8543], ["O", "2i", 0.213, 0.7586, 0.1601], ["O", "2i", 0.2562, 0.5109, 0.3814], ["O", "2i", 0.2715, 0.6919, 0.5794], ["O", "2i", 0.514, 0.5434, 0.2053], ["S", "2i", 0.2026, 0.1695, 0.7181], ["S", "2i", 0.3111, 0.5702, 0.2343]], "relaxed_in": "r²SCAN+rVV10", "starting_structure": "a measured one from the Crystallography Open Database"}, "values": {"refractive_index_at_long_wavelengths": 1.65, "electronic_permittivity": 2.72, "refractive_index_at_589_nm": 1.67, "refractive_index_at_589_nm_by_polarisation": {"at 55° from c": 1.57, "at 30° from a": 1.72, "at 33° from b": 1.72}, "birefringence_at_long_wavelengths": 0.141, "birefringence_at_589_nm": 0.153, "abbe_number": 44, "onset_of_direct_absorption_at_1_per_μm_eV": 4.72, "onset_above_band_gap_eV": 0.77, "onset_of_direct_absorption_at_10_per_μm_eV": 4.83, "direct_absorption_at_589_nm_per_μm": 0, "efficiency_of_an_ideal_solar_cell_0.5_μm_thick_by_direct_absorption_percent": 0.0}, "ground_state": {"method": "r²SCAN+rVV10", "program": "dft", "energy_above_hull_meV_per_atom": 219, "magnetic_order": "ferromagnetic", "kind_of_order_is_decided_in_this_method": false}, "notes_on_the_results": {"notes": ["Every transition is moved up by 2.23 eV, which makes the least direct gap 4.30 eV, as in HSE06. The band gap in HSE06 is 3.95 eV, and without a phonon or the flip of a spin nothing is absorbed between the two.", "The transition across r²SCAN+rVV10's least direct gap, at the zone-boundary point k = (0.5, 0.5, 0.5), is forbidden or nearly so: its Kane energy 2|p|²/m is under 0.01 eV. The first transition at that point whose mean Kane energy is 1 eV or more lies 2.55 eV higher.", "Direct absorption that is under 1 per μm, but can still matter in a thick piece, begins at the least direct gap of 4.30 eV.", "Some polarisation reaches 1 per μm at 4.71 eV, and at 5.63 eV all of them do, a spread of 0.92 eV. The first polarisation lies at 47° from a and the last at 33° from b, 36° apart. In between, the strongest absorption falls back to 0.53 per μm, at 5.45 eV.", "Up to 11 eV, the mean ε₂, smoothed, has peaks of 0.43 at 4.9 eV, 3.1 at 7.1 eV and 2.6 at 7.8 eV.", "The shift exceeds the gap that it corrects, so the strength of the absorption near the edge is uncertain. Where that absorption is strong, the index is uncertain too, even at long wavelengths. In a magnet one shift for all transitions is crude, and those within an ion's own shell, which colour many such crystals, are missing. Local fields would lower the index and the absorption most for light polarised perpendicular to its chains.", "The remaining notes are on the crystal's structure and ground state.", "Its volume ends 6% smaller than in the measured structure from which it began. The calculation leaves out thermal and zero-point expansion.", "The magnetic order is undecided, since the lowest states are too close to rank with confidence. The spins lie 7.3 Å or more apart and hardly couple, so they would be paramagnetic at all but the lowest temperatures.", "The gap depends on the order: in r²SCAN+rVV10 and on the same k-points, another state, with opposed spins and no net moment, has a gap that is 0.06 eV wider."]}, "run_times": {"this_property": ["HSE06 single point with band energies (55 atoms, 18 k-points, bands at 6 k-points, spin-polarised): 58 s on 32 vCPUs (AMD EPYC).", "r²SCAN+rVV10 single point with independent-particle optics, 2 runs (55 atoms, 96 k-points, spin-polarised): 3.1 min (1 k-point for the optics, 71 empty bands) and 47 min (131 empty bands) on 16 vCPUs (AMD EPYC).", "Together these used 14 vCPU-hours."]}}